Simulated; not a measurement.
{"formula": "CaLaCrTaO6", "space_group": "Pc", "property": "magnetic ordering temperature, exchange couplings and magnons", "method": {"name": "r²SCAN+U (U = 1 eV on Cr) fit to collinear orders' energies, with a classical Monte Carlo", "program": "The DFT code and UppASD 6.0.2", "known_error": "On oxides and fluorides with a U it was mostly too low, and came within a quarter of the measured ordering temperature for 7 of 9 in our first test but only 1 of 11 in a second, where it gave 0.1 to 2 times the measured one, and it was far too high for a ferromagnetic iodide."}, "notes": ["These values belong to the calculated collinear order, which may well not be the real one, and another order would have others.", "The couplings are from the energies of collinear orders, with the relaxed crystal held. 21 runs were made, in cells of up to 40 atoms. The k-meshes have 18 to 36 points.", "The model leaves out anisotropy, which can hold a collinear order against a small gain.", "The Curie–Weiss temperature is much rougher than an ordering temperature, and can have the wrong sign where couplings compete.", "A coupling's neighbours are the number of such pairs that an atom of its first site has, on average.", "With the same couplings, quantum spins S would have mean-field and Curie–Weiss temperatures (S + 1)/S times as large as these classical ones.", "With a U the couplings and magnons may still be too strong. Classical spins order too low, which can hide that in the temperature.", "The values leave out spin–orbit coupling.", "The remaining notes are on the crystal's structure and ground state.", "In our tests on oxides, the gap in r²SCAN with a U missed measured ones by 0.5 eV on average, and was about as often too wide as too narrow.", "r²SCAN+U can choose the wrong magnetic order, or give one to a crystal that really has none."], "caution": "Some of these results are doubtful; see the notes after them.", "structure": {"cell": {"a": 5.443, "b": 5.569, "c": 10.038, "beta": 122.27}, "sites": [["Ca", "2a", 0, 0.2034, 0], ["La", "2a", 0.4506, 0.2894, 0.4918], ["Cr", "2a", 0.2186, 0.2522, 0.7452], ["Ta", "2a", 0.7205, 0.2472, 0.2443], ["O", "2a", 0.0519, 0.0328, 0.2951], ["O", "2a", 0.3879, 0.458, 0.1977], ["O", "2a", 0.4461, 0.0306, 0.683], ["O", "2a", 0.6153, 0.2868, 0.026], ["O", "2a", 0.8431, 0.2063, 0.468], ["O", "2a", 0.9922, 0.4697, 0.8105]], "relaxed_in": "r²SCAN+U (U = 1 eV on Cr)", "starting_structure": "a calculated one from the Materials Project"}, "values": {"neel_temperature_K": null, "mean_field_temperature_K": null, "curie_weiss_temperature_K": -35, "model_keeps_the_order": false, "magnon_bandwidth_meV": null, "mean_spins_with_what_they_induce_μB": {"Cr": 4.0}, "chief_couplings": [{"pair": "Cr–Cr", "distance_Å": 5.44, "neighbours": 2, "spins": "opposed", "J_meV": -0.66}, {"pair": "Cr–Cr", "distance_Å": 5.57, "neighbours": 2, "spins": "opposed", "J_meV": -0.94}, {"pair": "Cr–Cr", "distance_Å": 5.73, "neighbours": 2, "spins": "parallel", "J_meV": -0.13}, {"pair": "Cr–Cr", "distance_Å": 5.75, "neighbours": 2, "spins": "opposed", "J_meV": -0.12}, {"pair": "Cr–Cr", "distance_Å": 5.77, "neighbours": 2, "spins": "opposed", "J_meV": -0.59}, {"pair": "Cr–Cr", "distance_Å": 5.79, "neighbours": 2, "spins": "parallel", "J_meV": -0.54}, {"pair": "Cr–Cr", "distance_Å": 7.79, "neighbours": 2, "spins": "parallel", "J_meV": -0.35}, {"pair": "Cr–Cr", "distance_Å": 8.49, "neighbours": 2, "spins": "opposed", "J_meV": -1.22}]}, "ground_state": {"method": "r²SCAN+U", "program": "dft", "energy_above_hull_meV_per_atom": 70, "magnetic_order": "antiferromagnetic"}, "notes_on_the_results": {"notes": ["They are fitted to E = −Σ J e·e over pairs of unit vectors, so a positive J favours parallel spins. There are 8 couplings, out to 8.5 Å, which take in those of longer bonds. The fit has no separate term for one bond within that reach, at 7.79 Å, so its coupling is either missing or taken in by others. The fit misses the energies by 0.01 meV per spin, where those energies span 7.1 meV per spin.", "All of one atom's couplings add up to: Cr +5.04 meV. In such a sum each counts as positive where it favours this order. In the model, parallel spins lie 7.1 meV per spin above this order, with the structure held.", "Cooled in UppASD, the model ends in a spiral or canted state, 0.12 meV per spin below this order. That gain is 4.6% of the cooled state's energy. In that state the Cr–Cr pairs at 5.77 Å that are opposed in this order have a mean cosine of −0.49, and the Cr–Cr pairs at 5.79 Å that are parallel in this order have a mean cosine of −0.27.", "In a classical Monte Carlo (UppASD) the cooled state orders at 13 K, against 20 K in mean field. Since that state isn't the collinear order that was calculated, neither of its temperatures is given as a value.", "The remaining notes are on the crystal's structure and ground state.", "The lowest calculated mixture of competing phases rests on the fitted energy of Cr, with which that metal's compounds are usually off by 0.1 eV for each of its atoms, and seldom by over 0.3. Alloys and other metal-rich compounds of Cr are left out in r²SCAN+U, and one of them might lower the mixture."]}, "run_times": {"this_property": ["r²SCAN+U single point, 20 runs (spin-polarised): from 16 s (40 atoms, 18 k-points) to 41 s (40 atoms, 24 k-points) on 16 vCPUs, summing to 10 min.", "r²SCAN+U single point (20 atoms, 36 k-points, spin-polarised): 37 s on 4 vCPUs (AMD EPYC).", "UppASD, classical Heisenberg Monte Carlo temperature scan with the model's ground state (4 spins and 32 couplings per cell, supercells of some thousands of spins): 18 s on 16 vCPUs (AMD EPYC).", "Together these used 2.9 vCPU-hours."]}}